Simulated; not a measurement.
{"formula": "Pd2Pt", "space_group": "P-3m1", "property": "magnetocrystalline anisotropy and orbital moments", "method": {"name": "r²SCAN with spin–orbit coupling, in the projected form, by second variation, summed by tetrahedra", "program": "dft", "known_error": "On 20 ferromagnetic metals in our tests, given their measured structures and orders, it had the measured easy direction for 16 and the anisotropy constant within a factor of two for 10, but another order can reverse its sign. r²SCAN has no unique form for spins that can tilt. On 60 random magnets with small cells, in the DFT code but with smearing, older PAW data and coarser k-meshes, the spin–orbit part in its multicollinear form, which we trust less, differed from the projected form's by a median of 21%, and had the other sign for 6. In the projected form, second variation came within 10% of self-consistent runs for 56 of the 58 of those that had both."}, "notes": ["The anisotropy field is 2K/M, the magnetic hardness is √(K/μ₀M²), and the bound on the energy product is for a coercivity as large as that field.", "With so heavy an element, second variation can be a third off a self-consistent result.", "The anisotropy is for 0 K, and includes the dipolar energy. We haven't tested the orbital moments against measurements."], "caution": "The crystal's structure or ground state is in some doubt; see the notes after the results.", "structure": {"cell": {"a": 2.765, "c": 6.821}, "sites": [["Pd", "2d", "1/3", "2/3", 0.335], ["Pt", "1a", 0, 0, 0]], "relaxed_in": "r²SCAN", "starting_structure": "a calculated one from the Alexandria database"}, "values": {"anisotropy_constant_MJ_per_m3": 1.3, "anisotropy_energy_meV_per_magnetic_atom": 0.12, "easy_axis": "c", "direction_is_clear_of_the_k_point_error": true, "anisotropy_field_T": 11, "magnetic_hardness_parameter": 4.36, "bound_on_the_energy_product_kJ_per_m3": 17, "spin_magnetisation_T": 0.29, "orbital_moments_μB": {"spins along c": {"Pd": 0.042, "Pt": 0.08}, "spins along a": {"Pd": 0.023, "Pt": 0.13}}}, "ground_state": {"method": "r²SCAN", "program": "dft", "energy_above_hull_meV_per_atom": 9, "magnetic_order": "ferromagnetic"}, "notes_on_the_results": {"notes": ["Spin–orbit coupling is added to the collinear state by second variation. In r²SCAN the spin moments within atomic spheres are Pd 0.41, Pt 0.36 μB. The magnetic atoms are taken to be those of Pd and Pt.", "The easy axis is c. Spins at right angles to it, along a, cost 0.122 meV per magnetic atom more, so K = 1.30 MJ/m³, to within about 0.14 from the k-points and how they are summed.", "In meV per magnetic atom, the energy along a less that along c is made of +0.146 from spin–orbit coupling in second variation with smearing, −0.024 from removing the smearing and +0.000 from the dipolar fields between the atoms (without a sample's shape). Half the change in each element's spin–orbit energy is Pd +0.053, Pt −0.066. That splits what two elements cause together equally between them, and would add up to the first part if second order were exact. Here the shares add up to −0.012, which is far from it, so they are at best a rough guide to which element causes the anisotropy.", "Orbital moments are means over a site's atoms, projected on orthogonalised (Löwdin) atomic orbitals, in second variation, and positive where parallel to the atom's spin.", "The dipolar part is summed over the spin density of the run without spin–orbit coupling. It leaves out each atom's field on itself, taking an atom to be all the points that lie nearest to it.", "In its projected form, r²SCAN sees the spin density only along the direction that is being tested, so a tilt of the spins away from that direction has no exchange field.", "By the DFT code's own check, second variation's spin–orbit part may be off even in sign, through terms of higher order in the coupling or too coarse a k-mesh.", "The finest k-mesh has 23,814 points. The directions' energies are summed on it by tetrahedra, which have no smearing but converge more slowly with the k-mesh. The density, the spin and orbital moments and the elements' shares have a Gaussian smearing of 0.1 eV. The PAW data and the cutoff, of 627 eV, are the defaults of the DFT code.", "The remaining notes are on the crystal's structure and ground state.", "DFT often gives a metal weak moments that the real one lacks, so this one's may not be real.", "Spin–orbit coupling takes the ground state's largest spin moment from 0.41 to 0.25 μB."]}, "run_times": {"this_property": ["r²SCAN single point (3 atoms, 882 k-points, spin-polarised): 17 s on 4 vCPUs (Intel Xeon).", "NumPy and SciPy, dipolar sum over the spin density: 2 s on 4 vCPUs (Intel Xeon).", "r²SCAN single point with force-theorem magnetic anisotropy, continued from the converged state, 2 runs (3 atoms, 882 k-points, spin-polarised): 97 s (7,056-point k-mesh for the non-self-consistent bands) and 3.0 min (23,814-point k-mesh for the non-self-consistent bands) on 4 vCPUs (Intel Xeon).", "Together these used 20 vCPU-minutes."]}}